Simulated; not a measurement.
{"formula": "Tl2Ba2CaCu2O8", "space_group": "I4/mmm", "property": "relaxed structure and ground state", "method": {"name": "PBE", "program": "dft", "in_general": "The crystal is relaxed with density functional theory in a plane-wave PAW code, using PBE, a GGA functional, with spin. DFT starts from a learned potential's guess (PET-MAD or PET-OMat) where that lies near the starting structure, and from the starting structure too where the guess goes far. A few collinear magnetic orders are tried wherever a moment survives, and the relaxation keeps the starting symmetry unless such an order lowers it. All this is at 0 K, for perfectly ordered crystals, without zero-point energy, spin–orbit coupling, a Hubbard U or long-range dispersion forces."}, "values": {"volume_Å3_per_atom": 15.26, "density_g_per_cm3": 7.1, "formation_energy_eV_per_atom": -1.498, "band_gap_eV": 0.0, "magnetic_order": "none"}, "structure": {"cell": {"a": 3.884, "c": 30.339}, "sites": [["Tl", "4e", 0, 0, 0.2879], ["Ba", "4e", 0, 0, 0.1166], ["Ca", "2a", 0, 0, 0], ["Cu", "4e", 0, 0, 0.4498], ["O", "4e", 0, 0, 0.2195], ["O", "4e", 0, 0, 0.3547], ["O", "8g", 0, 0.5, 0.0521]], "relaxed_in": "PBE", "starting_structure": "a calculated one from the Materials Project", "before_relaxation": {"space_group": "I4/mmm", "cell": {"a": 3.889, "c": 30.404}, "sites": [["Tl", "4e", 0, 0, 0.2877], ["Ba", "4e", 0, 0, 0.1172], ["Ca", "2a", 0, 0, 0], ["Cu", "4e", 0, 0, 0.4494], ["O", "4e", 0, 0, 0.2193], ["O", "4e", 0, 0, 0.3544], ["O", "8g", 0, 0.5, 0.0521]]}}, "notes_on_the_results": {"notes": ["Relaxed Tl₂Ba₂CaCu₂O₈: space group I4/mmm, 15 atoms in the primitive cell, 15.26 Å³ per atom, 7.10 g/cm³", "Neighbours: Tl has 6 O (1 at 2.03, 1 at 2.07 and 4 at 2.76 Å, the nearest two 180° apart). Ba has 9 O (4 at 2.76, 4 at 2.88 and 1 at 3.12 Å). Ca has 8 O at 2.50 Å [CaO₈ cube]. Cu has 4 O at 1.94 Å [CuO₄ square]. O1 has 5 Tl (1 at 2.07 and 4 at 2.76 Å) and 1 Ba at 3.12 Å. O2 has 1 Tl at 2.03 Å and 4 Ba at 2.88 Å. O3 has 2 Cu at 1.94 Å (177° apart), 2 Ca at 2.50 Å and 2 Ba at 2.76 Å. The shortest Cu–Cu distance is 3.05 Å, Ca–Cu 3.14 Å, Ba–Cu 3.41 Å, Ba–Ca 3.54 Å, Tl–Tl 3.58 Å, Ba–Ba 3.88 Å, Ca–Ca 3.88 Å and Tl–Ba 3.99 Å.", "Formation energy: −1.498 eV per atom, from hcp Tl (space group P6_3/mmc), bcc Ba (space group Im-3m), fcc Ca (space group Fm-3m), fcc Cu (space group Fm-3m) and O₂ molecules.", "Magnetism: no moments.", "This is the lowest state found from nine collinear starts. On the structure relaxed from parallel spins, rougher runs with fewer k-points give the states these energies in meV per Cu, by the share of Cu–Cu pairs that are opposed: all at 3.05 Å and all at 3.88 Å (0.2 μB on Cu), −3.5; no moments, 0. With each relaxed and with the full k-points, none of them keeps its moments.", "Band gap (PBE): none, so it is a metal. The density of states at the Fermi level, averaged over about 0.1 eV, is 0.15 per eV per atom."]}, "run_times": {"this_calculation": ["PBE single point, 10 runs: from 9 s (15 atoms, 49 k-points, spin-polarised) to 66 s (30 atoms, 64 k-points, spin-polarised, light settings) on 4 vCPUs (Intel Xeon), summing to 5.9 min.", "PBE single point, 6 runs (30 atoms, spin-polarised): from 7 s (64 k-points, light settings) to 45 s (200 k-points) on 16 vCPUs (AMD EPYC), summing to 1.9 min.", "PBE relaxation, 2 runs (15 atoms, 200 k-points, spin-polarised, 7 steps): 13 to 42 s each on 16 vCPUs.", "PBE single point with band energies (15 atoms, 200 k-points, bands at 119 k-points): 19 s on 16 vCPUs (Intel Xeon).", "Together these used 73 vCPU-minutes."]}}